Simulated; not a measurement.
{"formula": "KEuPSe4", "space_group": "P2_1/m", "property": "relaxed structure and ground state", "method": {"name": "r²SCAN0", "program": "our DFT code", "in_general": "The crystal is relaxed with density functional theory in our DFT code, a plane-wave PAW code, using r²SCAN0, a hybrid of r²SCAN with a quarter of exact exchange, with spin. DFT starts from a learned potential's guess (PET-MAD or PET-OMat) where that lies near the starting structure, and from the starting structure too where the guess goes far. A few collinear magnetic orders are tried wherever a moment survives, and the relaxation keeps the starting symmetry unless such an order lowers it. All this is at 0 K, for perfectly ordered crystals, without zero-point energy, spin–orbit coupling, a Hubbard U or long-range dispersion forces. Here r²SCAN relaxes each crystal first and searches its magnetic orders. r²SCAN0 then relaxes it again on a coarser k-mesh, and its energy is corrected to the usual mesh by the change that r²SCAN shows between the two. In HSE06, where we tested it, that leaves an error of about 2 meV per atom in an insulator, and up to 20 in a metal. Where both functionals give a crystal no moments and a gap of over 0.15 eV, and r²SCAN shows that the coarser mesh displaces its structure, that is corrected in the same way.", "caveats": ["With divalent europium a hybrid's gap can depend on the code. In HSE06, on the same structures of 18 such crystals, VASP's gap was 6 to about 75% narrower than that of our DFT code, with a median of 13%. The difference was mostly about 0.2 eV, so it matters most in narrow gaps. Our DFT code is probably nearer to HSE06's own result, since its all-electron and PAW gaps agreed within 3% in three such crystals, though no independent code has confirmed that."]}, "notes": ["Eu's 4f electrons are in the valence. Functionals often place such levels poorly, and we haven't tested r²SCAN0 on them."], "caution": "Some of these results are doubtful; see the notes after them.", "values": {"volume_Å3_per_atom": 30.09, "density_g_per_cm3": 4.24, "formation_energy_eV_per_atom": -1.233, "band_gap_eV": 2.87, "magnetic_order": "ferromagnetic", "net_spin_moment_μB_per_formula_unit": 7.0, "largest_atomic_spin_moment_μB": 6.95}, "structure": {"cell": {"a": 6.927, "b": 7.045, "c": 9.034, "beta": 107.19}, "sites": [["K", "2e", 0.2369, 0.25, 0.434], ["Eu", "2e", 0.2688, 0.25, 0.9511], ["P", "2e", 0.7052, 0.25, 0.8081], ["Se", "2e", 0.8746, 0.25, 0.0551], ["Se", "2e", 0.8989, 0.25, 0.6568], ["Se", "4f", 0.503, 0.4963, 0.7617]], "relaxed_in": "r²SCAN0", "starting_structure": "a measured one from the Crystallography Open Database", "before_relaxation": {"space_group": "P2_1/m", "cell": {"a": 6.847, "b": 6.952, "c": 9.044, "beta": 107.68}, "sites": [["K", "2e", 0.2265, 0.25, 0.4305], ["Eu", "2e", 0.2713, 0.25, 0.9525], ["P", "2e", 0.6985, 0.25, 0.8037], ["Se", "2e", 0.8702, 0.25, 0.0529], ["Se", "2e", 0.9007, 0.25, 0.655], ["Se", "4f", 0.4951, 0.5018, 0.7558]]}}, "measured": ["Measured at 173 K: a = 6.847 Å, b = 6.952 Å, c = 9.044 Å and β = 107.68° (Aitken et al., Inorganic Chemistry, 2000; COD 4320829). The relaxed volume is 2.7% larger. In the measured cell, the relaxed fractional coordinates put every atom within 0.08 Å of its measured place."], "notes_on_the_results": {"notes": ["Relaxed KEuPSe₄: space group P2_1/m, 14 atoms in the primitive cell, 30.09 Å³ per atom, 4.24 g/cm³", "Neighbours: K has 8 Se at 3.38 to 3.68 Å. Eu has 8 Se (6 at 3.10 to 3.19 and 2 at 3.66 Å) [1 more Se at 4.02 Å]. P has 4 Se (1 at 2.18 and 3 at 2.19 Å). Se1 has 1 P at 2.19 Å, 3 Eu (1 at 3.14 and 2 at 3.66 Å) and 1 K at 3.60 Å. Se2 has 1 P at 2.18 Å, 1 Eu at 3.10 Å and 3 K (1 at 3.51 and 2 at 3.68 Å). Se3 has 1 P at 2.19 Å, 2 Eu at 3.16 and 3.19 Å and 2 K at 3.38 and 3.46 Å. The shortest Eu–P distance is 3.62 Å and K–P 3.93 Å.", "DFT ends in this structure both from the starting structure and from a learned potential's guess. Those two relaxations were in r²SCAN, from whose result r²SCAN0 went on.", "Formation energy: −1.233 eV per atom, from bcc K (space group Im-3m), distorted bcc Eu (space group Cmme, antiferromagnetic in the lowest state that our search found in r²SCAN0), black P (space group Cmce; measured enthalpies usually start from red P or else from white P, which lies higher) and trigonal Se (space group P3_121).", "Magnetism: undecided, since r²SCAN0 can't rank its best parallel and opposed orders. The results here are for the one that is ferromagnetic, with a net moment of 7.00 μB per formula unit (μ₀M = 0.387 T). The pairs that Se bridges at over 140° are Eu–Se–Eu at 6.93 Å (150°) and 7.04 Å (149°). The moments within atomic spheres, whose radii are about 0.4 of each atom's shortest bond and so grow with it, are Eu 6.95 μB. r²SCAN searched the magnetic orders from ten collinear starts, and its best with opposed spins was then relaxed in r²SCAN0 too. In r²SCAN0 that lies within 0.1 meV per Eu of parallel spins, which is too little to rank them. r²SCAN favours opposed spins, so an order that wasn't run in r²SCAN0 may lie lower than either. So that difference isn't given as the energy between orders. In r²SCAN itself, the best order with opposed spins lies 0.1 meV per Eu below parallel spins.", "r²SCAN had relaxed the crystal to 29.63 Å³ per atom.", "Band gap (r²SCAN0): 2.87 eV on the run's own k-mesh. The search for edges between its points didn't find this state of the orbitals again, so the gap may be smaller."], "on_the_method": {"caveats": ["The search for edges between its points didn't find this state of the orbitals again, so the gap may be smaller."]}}, "run_times": {"this_calculation": ["Our DFT code, r²SCAN single point, 10 runs (spin-polarised): from 14 s (14 atoms, 36 k-points, light settings) to 32 s (28 atoms, 4 k-points) on 4 vCPUs (AMD EPYC), summing to 3.0 min.", "Our DFT code, r²SCAN single point, 15 runs (spin-polarised): from 8 s (28 atoms, 15 k-points, light settings) to 37 s (14 atoms, 128 k-points) on 16 vCPUs, summing to 4.7 min.", "Our DFT code, r²SCAN relaxation, 2 runs (14 atoms, spin-polarised): 17 s (24 k-points, 5 steps) and 25 s (54 k-points, 6 steps) on 16 vCPUs (AMD EPYC).", "Our DFT code, r²SCAN0 single point, 2 runs (14 atoms, spin-polarised): 51 s (8 k-points) and 2.0 min (3×3×3 k-mesh) on 16 vCPUs (AMD EPYC).", "Our DFT code, r²SCAN0 single point (28 atoms, 4 k-points, spin-polarised): 48 s on 32 vCPUs (Intel Xeon).", "Our DFT code, PBEsol+U single point, 2 runs (spin-polarised): 8 s (14 atoms, 8 k-points) and 14 s (28 atoms, 9 k-points) on 4 vCPUs (AMD EPYC).", "Our DFT code, r²SCAN0 single point (14 atoms, 8 k-points, spin-polarised): 3.2 min on 16 vCPUs (AMD EPYC).", "Our DFT code, r²SCAN0 single point (28 atoms, 4 k-points, spin-polarised): 3.9 min on 32 vCPUs (AMD EPYC).", "Our DFT code, r²SCAN0 relaxation (14 atoms, 8 k-points, spin-polarised, 5 steps): 90 s on 16 vCPUs (AMD EPYC).", "Our DFT code, r²SCAN0 relaxation (28 atoms, 4 k-points, spin-polarised, 5 steps): 11 min on 32 vCPUs (Intel Xeon).", "Our DFT code, r²SCAN single point with band energies, 2 runs (14 atoms, 96 k-points, spin-polarised): 50 s (bands at 21 k-points) and 61 s (bands at 122 k-points) on 16 vCPUs.", "Our DFT code, r²SCAN0 single point with band energies (14 atoms, 3×3×3 k-mesh, bands at 1 k-point, spin-polarised): 2.2 min on 16 vCPUs (AMD EPYC).", "Together these used 13 vCPU-hours."]}}